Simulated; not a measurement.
{"material": "amorphous SiO₂/largely crystalline HfO₂ with an oxide layer of 50% Cs and 50% Te", "family": "dipole layers between amorphous silica and largely crystalline hafnia", "design": {"dopant": "Te", "codopant": "Cs", "share": 50}, "added_cations_1e14_per_cm2": {"Cs": 3.63, "Te": 3.63}, "method": "Learned potentials made this structure. NEP89 quenched the two films, and PET-MAD relaxed them, and then, with every mass set to 25 u, melted the middle of the stack at 5000 K, held it at 3200 K for 4.5 ps, cooled it to 1400 K in 9 ps and then to 100 K, and relaxed it. r²SCAN at 500 eV (PAW, Γ point, dipole correction) then relaxed it for up to 12 steps, towards 0.12 eV/Å. Atoms tagged 0 stayed where the potentials put them, and those tagged 2 moved as one body. The undoped stacks' and crystalline oxides' values were calculated beforehand in the DFT code, with the same PAW files. A threshold shift is the vacuum step of a blank, which is the same stack with a layer of HfO₂, less this stack's.", "check_against_measurements": "This method missed its check: for six elements, differences between mean shifts were 0.32 V off, where 0.25 was allowed and predicting no change gives 0.44. That supports a large change's direction, and not its size. The other quantities are unchecked. No measured shift was compared for Cs. No measured shift was compared for Te.", "limits": "There is no silicon channel, gate metal or fixed charge, and the layer was put at the interface by hand. The potentials have no explicit long-range electrostatics. PET-MAD's energies favour large dipoles more than r²SCAN's do, so it probably exaggerates differences between layers. The slab's free faces can set its gap. The melt's height is fixed by an assumed volume for each oxide, which the added thickness mostly repeats.", "note": "This is one small glass. Its step scatters from glass to glass by 0.6 to 1.2 V, depending on the layer, so only the mean of many is a prediction. A state's shares are as the DFT code divides it among the atoms, and another division would give other shares.", "zero_of_the_shifts": "The blank only adds HfO₂ to HfO₂, which should shift nothing, yet its vacuum step lies 0.26 ± 0.05 V from that of the stack with no layer, for an unknown cause. So the zero of these shifts is unsure by about that much, and those from the blank were mostly more negative than the measured ones.", "threshold_shift_of_all_cells_V": {"mean": -1.445, "standard_error": 0.093, "cells": 127, "mean_from_the_stack_with_no_layer": -1.183}, "r2SCAN": {"vacuum_step_hafnia_less_silica_eV": -0.018, "slab_gap_eV": 2.933, "highest_filled_state_shares": {"Si": 0.0, "O": 0.95, "Hf": 0.05, "Cs": 0.0, "Te": 0.0}, "lowest_empty_state_shares": {"Si": 0.04, "O": 0.43, "Hf": 0.0, "Cs": 0.02, "Te": 0.51}, "threshold_shift_V": -2.004, "largest_force_left_eV_per_angstrom": 0.055, "dopants": {"Cs": {"effective_coordination_number": 6.74, "oxygen_bond_angstrom": 3.165, "share_of_its_oxygens_on_Si": 0.65, "share_of_its_oxygens_on_Hf": 0.31}, "Te": {"effective_coordination_number": 2.94, "oxygen_bond_angstrom": 1.887, "share_of_its_oxygens_on_Si": 0.5, "share_of_its_oxygens_on_Hf": 0.33}}, "Si_O_Si_bridges": 40, "oxygens_on_one_Si": 15, "O_O_bonds": 0}, "structure_from_the_learned_potentials": {"cell_angstrom": [10.5, 10.5, 30.0], "elements": "Si O Si O Si O Si Si O O O Si O Si O O O Si O O O O Si O Si O O O O Si O O O O O O Si Si Si Si Si O O O O O Si O O O O O O O O O Si O O O Si Si O O O Si O Si O O Si Si O O Hf Hf O O Hf O Hf O O O O Hf Hf O Hf O Hf O O Hf O O O O O Hf O Hf O O O O Hf O O O O Hf O O Hf O O Hf Hf O O Hf O Hf Hf O Hf O O O Hf O O O Hf O O O O O O Hf Hf O Cs Te Te O O O O O Cs Te Cs O O Te O O Cs O", "tags": "010100001111110111111101100110010010111010000111100000100001010011010010121221122121122112221112211121211111221211112211122212121221221222121222111111111111111111", "positions_angstrom": [[3.743, 9.258, 7.115], [3.413, 1.132, 10.074], [0.996, 9.025, 6.273], [5.288, 2.896, 11.075], [5.669, 6.847, 7.281], [3.729, 0.395, 7.328], [1.188, 6.043, 5.954], [9.689, 3.949, 5.722], [9.718, 0.743, 12.794], [2.076, 0.765, 18.983], [7.986, 7.587, 10.75], [8.642, 0.272, 8.773], [0.248, 4.417, 9.664], [10.128, 4.18, 11.132], [6.398, 7.084, 8.706], [7.918, 5.987, 15.247], [6.844, 1.492, 20.675], [9.428, 6.183, 14.586], [9.291, 2.798, 11.203], [1.31, 7.191, 9.887], [6.772, 6.048, 12.585], [4.871, 5.22, 17.329], [3.985, 4.706, 6.075], [9.184, 1.256, 15.22], [3.191, 0.153, 17.937], [5.349, 4.508, 5.149], [6.988, 3.467, 6.983], [0.814, 2.514, 14.136], [2.876, 0.294, 12.515], [10.188, 5.199, 8.388], [9.614, 4.097, 7.35], [0.987, 1.5, 10.974], [8.946, 6.193, 8.673], [3.477, 3.138, 6.314], [8.983, 5.272, 11.374], [4.702, 2.614, 8.395], [10.462, 1.144, 14.204], [8.22, 6.531, 11.959], [4.56, 2.199, 9.932], [4.295, 1.884, 7.011], [1.028, 4.121, 13.791], [2.595, 9.152, 5.966], [4.532, 5.652, 7.326], [8.241, 4.316, 5.017], [0.747, 9.041, 7.884], [0.875, 4.251, 12.136], [0.78, 6.797, 16.906], [8.324, 9.097, 8.581], [10.048, 4.748, 14.271], [8.18, 1.117, 5.979], [0.695, 7.567, 5.607], [9.844, 1.242, 7.988], [0.072, 10.287, 5.785], [0.232, 5.026, 5.136], [1.711, 9.678, 10.334], [2.716, 5.594, 5.55], [6.854, 4.629, 5.832], [5.634, 1.477, 6.198], [7.288, 1.22, 8.39], [9.022, 0.366, 10.339], [9.772, 1.103, 6.337], [9.92, 1.323, 11.297], [5.046, 8.304, 6.778], [3.22, 8.6, 8.508], [9.11, 7.076, 13.221], [7.988, 7.506, 9.104], [6.85, 6.189, 6.341], [1.684, 8.523, 9.168], [0.929, 5.877, 7.565], [10.278, 2.436, 5.538], [2.259, 0.485, 11.077], [7.044, 1.832, 6.894], [7.175, 3.461, 14.07], [2.916, 3.135, 22.97], [5.94, 1.658, 18.783], [1.667, 6.627, 24.557], [5.77, 4.882, 24.98], [1.599, 8.634, 20.828], [2.813, 10.265, 20.854], [0.52, 4.878, 24.983], [1.667, 3.129, 24.556], [4.114, 1.288, 21.328], [8.165, 3.129, 22.971], [3.739, 9.58, 19.069], [1.123, 6.297, 20.104], [9.579, 8.377, 23.452], [6.917, 3.13, 24.557], [1.275, 3.434, 19.803], [0.167, 1.538, 19.701], [0.522, 8.378, 24.977], [4.329, 8.381, 23.452], [5.444, 10.131, 23.167], [3.773, 4.882, 21.227], [2.943, 2.935, 20.838], [4.453, 1.076, 17.568], [0.522, 1.38, 24.979], [8.164, 6.633, 22.97], [9.293, 1.478, 21.295], [1.514, 1.306, 21.259], [5.394, 8.34, 19.462], [2.963, 4.883, 24.929], [7.811, 6.631, 20.868], [0.193, 6.626, 23.167], [3.626, 8.94, 14.418], [4.138, 8.464, 21.312], [9.26, 8.306, 21.377], [7.924, 10.185, 20.78], [10.367, 1.453, 17.594], [0.195, 3.13, 23.166], [2.913, 10.129, 22.969], [6.644, 4.887, 21.109], [9.58, 4.878, 23.453], [2.521, 10.069, 16.608], [6.524, 6.636, 19.254], [10.477, 8.2, 19.738], [4.015, 6.682, 19.384], [8.214, 1.383, 24.928], [1.666, 10.128, 24.554], [5.276, 4.938, 19.431], [2.402, 6.843, 16.812], [6.536, 10.077, 19.132], [9.58, 1.38, 23.453], [5.771, 1.38, 24.982], [6.915, 6.63, 24.555], [7.889, 3.245, 20.8], [2.964, 8.38, 24.927], [2.829, 6.835, 20.907], [2.964, 1.382, 24.922], [6.807, 8.437, 21.019], [8.211, 4.881, 24.925], [4.329, 4.881, 23.453], [9.16, 6.64, 19.361], [8.215, 8.38, 24.929], [8.164, 10.131, 22.971], [10.385, 4.904, 19.394], [5.443, 3.13, 23.168], [2.914, 6.63, 22.97], [5.772, 8.383, 24.979], [7.447, 1.453, 17.331], [0.191, 10.129, 23.167], [9.292, 4.853, 21.266], [4.332, 1.38, 23.451], [6.918, 10.13, 24.558], [5.443, 6.632, 23.165], [8.154, 9.05, 16.744], [4.251, 6.729, 16.367], [8.979, 2.418, 16.823], [2.296, 4.87, 14.273], [0.286, 5.366, 17.481], [0.978, 10.409, 14.522], [4.34, 3.061, 19.405], [5.133, 8.088, 17.309], [6.489, 0.883, 12.972], [2.938, 0.098, 14.732], [3.511, 5.524, 10.359], [0.386, 8.077, 17.793], [6.767, 3.528, 18.975], [6.462, 5.096, 14.277], [9.595, 10.101, 19.54], [9.278, 3.119, 19.231], [1.62, 7.664, 12.822], [10.434, 7.052, 15.488]]}, "structure_after_r2SCAN": {"cell_angstrom": [10.5, 10.5, 30.0], "elements": "Si O Si O Si O Si Si O O O Si O Si O O O Si O O O O Si O Si O O O O Si O O O O O O Si Si Si Si Si O O O O O Si O O O O O O O O O Si O O O Si Si O O O Si O Si O O Si Si O O Hf Hf O O Hf O Hf O O O O Hf Hf O Hf O Hf O O Hf O O O O O Hf O Hf O O O O Hf O O O O Hf O O Hf O O Hf Hf O O Hf O Hf Hf O Hf O O O Hf O O O Hf O O O O O O Hf Hf O Cs Te Te O O O O O Cs Te Cs O O Te O O Cs O", "tags": "010100001111110111111101100110010010111010000111100000100001010011010010121221122121122112221112211121211111221211112211122212121221221222121222111111111111111111", "positions_angstrom": [[3.743, 9.258, 7.115], [3.172, 1.474, 10.124], [0.996, 9.025, 6.273], [5.412, 2.796, 11.055], [5.669, 6.847, 7.281], [3.729, 0.395, 7.328], [1.188, 6.043, 5.954], [9.689, 3.949, 5.722], [9.355, 1.074, 12.894], [1.693, 1.5, 19.09], [7.968, 7.695, 10.706], [8.629, 0.278, 8.784], [0.178, 4.492, 9.727], [9.892, 4.27, 11.131], [6.398, 7.084, 8.706], [7.824, 6.45, 15.284], [6.403, 2.152, 20.75], [9.342, 6.583, 14.63], [9.078, 2.882, 11.044], [1.308, 7.292, 9.945], [6.663, 6.386, 12.658], [4.532, 5.863, 17.44], [3.985, 4.706, 6.075], [8.855, 1.668, 15.326], [2.784, 0.86, 18.047], [5.349, 4.508, 5.149], [6.988, 3.467, 6.983], [0.544, 2.8, 14.277], [2.76, 0.39, 12.54], [10.188, 5.199, 8.388], [9.614, 4.097, 7.35], [0.776, 1.535, 11.131], [8.946, 6.193, 8.673], [3.477, 3.138, 6.314], [8.744, 5.346, 11.402], [4.702, 2.614, 8.395], [10.113, 1.479, 14.303], [8.126, 6.699, 11.968], [4.531, 2.243, 9.945], [4.295, 1.884, 7.011], [0.844, 4.366, 13.839], [2.595, 9.152, 5.966], [4.532, 5.652, 7.326], [8.241, 4.316, 5.017], [0.747, 9.041, 7.884], [0.563, 4.344, 12.206], [0.465, 7.392, 16.997], [8.332, 9.113, 8.533], [9.994, 5.138, 14.437], [8.18, 1.117, 5.979], [0.695, 7.567, 5.607], [9.844, 1.242, 7.988], [0.072, 10.287, 5.785], [0.232, 5.026, 5.136], [1.723, 9.834, 10.261], [2.716, 5.594, 5.55], [6.854, 4.629, 5.832], [5.634, 1.477, 6.198], [7.288, 1.22, 8.39], [8.949, 0.371, 10.363], [9.772, 1.103, 6.337], [9.691, 1.427, 11.349], [5.046, 8.304, 6.778], [3.22, 8.6, 8.508], [9.076, 7.29, 13.155], [7.989, 7.528, 9.079], [6.85, 6.189, 6.341], [1.695, 8.6, 9.189], [0.929, 5.877, 7.565], [10.278, 2.436, 5.538], [2.128, 0.631, 11.117], [7.044, 1.832, 6.894], [6.954, 3.937, 14.264], [2.447, 3.803, 23.06], [5.531, 2.32, 18.865], [1.198, 7.295, 24.646], [5.301, 5.55, 25.07], [1.174, 9.299, 20.861], [2.377, 10.935, 20.952], [0.052, 5.546, 25.072], [1.199, 3.798, 24.646], [3.67, 1.951, 21.418], [7.696, 3.797, 23.06], [3.334, 10.279, 19.158], [0.67, 6.952, 20.204], [9.11, 9.045, 23.542], [6.448, 3.798, 24.646], [0.829, 4.1, 19.91], [-0.267, 2.207, 19.8], [0.054, 9.046, 25.066], [3.861, 9.05, 23.542], [4.976, 10.799, 23.256], [3.323, 5.542, 21.305], [2.502, 3.596, 20.922], [4.042, 1.754, 17.612], [0.054, 2.048, 25.069], [7.695, 7.301, 23.059], [8.841, 2.139, 21.374], [1.059, 1.961, 21.353], [4.961, 9.006, 19.58], [2.495, 5.551, 25.018], [7.384, 7.293, 20.957], [-0.276, 7.294, 23.256], [3.243, 9.321, 14.772], [3.69, 9.128, 21.395], [8.829, 8.961, 21.445], [7.496, 10.839, 20.865], [9.986, 2.052, 17.692], [-0.274, 3.798, 23.256], [2.445, 10.797, 23.058], [6.202, 5.537, 21.197], [9.111, 5.546, 23.543], [2.052, 10.751, 16.747], [6.089, 7.302, 19.369], [10.049, 8.851, 19.804], [3.58, 7.343, 19.473], [7.746, 2.051, 25.018], [1.197, 10.796, 24.643], [4.843, 5.597, 19.55], [2.086, 7.348, 16.916], [6.125, 10.731, 19.215], [9.111, 2.048, 23.542], [5.303, 2.048, 25.071], [6.447, 7.299, 24.645], [7.452, 3.902, 20.886], [2.496, 9.048, 25.016], [2.383, 7.497, 20.994], [2.495, 2.05, 25.011], [6.368, 9.106, 21.122], [7.742, 5.549, 25.014], [3.861, 5.549, 23.543], [8.719, 7.306, 19.418], [7.746, 9.048, 25.018], [7.695, 10.799, 23.06], [9.943, 5.557, 19.478], [4.975, 3.798, 23.257], [2.446, 7.298, 23.059], [5.304, 9.051, 25.069], [7.06, 2.066, 17.389], [-0.278, 10.797, 23.256], [8.842, 5.521, 21.335], [3.863, 2.048, 23.54], [6.449, 10.798, 24.647], [4.974, 7.3, 23.255], [7.767, 9.552, 16.871], [3.934, 7.353, 16.468], [8.616, 2.951, 16.856], [2.219, 5.037, 14.102], [-0.108, 5.99, 17.563], [0.635, 10.725, 14.553], [3.922, 3.712, 19.501], [4.734, 8.744, 17.408], [6.136, 1.298, 13.463], [2.549, 0.494, 14.884], [3.152, 5.326, 10.635], [0.029, 8.68, 17.847], [6.345, 4.179, 19.053], [6.313, 5.599, 14.418], [9.166, 10.749, 19.615], [8.849, 3.768, 19.294], [1.611, 7.92, 12.883], [10.266, 7.577, 15.485]]}, "run_times": ["melt and quench of 2 cells with the learned potential PET-MAD, 64 runs (162 atoms): 2,031 to 5,428 s each on 4 vCPUs (AMD EPYC, Intel Xeon).", "r²SCAN relaxation, 127 runs (162 atoms): 138 to 1,164 s each on 16 vCPUs (AMD EPYC, Intel Xeon).", "HSE06 single point, 4 runs (162 atoms): 661 to 1,314 s each on 16 vCPUs (AMD EPYC, Intel Xeon)."]}